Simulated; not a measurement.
{"formula": "BaAg2In6", "space_group": "P4/mmm", "property": "plasma frequency and Fermi velocity", "method": {"name": "r²SCAN", "program": "The DFT code and BoltzTraP2 26.3.1", "known_error": "In our tests on 28 metals, its plasma frequencies missed the measured ones by 13% in the median and were mostly too high, most of all in the magnets Fe and FeSn, at 1.7 and 2.6 times the measured."}, "notes": ["BoltzTraP2 interpolated the bands from 3762 irreducible k-points. The sums over the Fermi surface are at 300 K, without spin–orbit coupling. The plasma frequency is Drude's, unscreened. All electrons are taken to have one mean free path λ, which isn't calculated. Correlations that make electrons heavier are left out."], "values": {"plasma_frequency_eV": 5.3, "rms_fermi_velocity_1e5_m_per_s": 9.45, "resistivity_times_mean_free_path_1e-16_ohm_m2": 17.7, "lowest_plasma_frequency_eV": 3.51, "highest_plasma_frequency_eV": 6.0, "resistivity_times_mean_free_path_along_best_axis_1e-16_ohm_m2": 14.4, "resistivity_times_mean_free_path_along_worst_axis_1e-16_ohm_m2": 33.1}, "structure": {"cell": {"a": 5.206, "c": 8.831}, "sites": [["Ba", "1a", 0, 0, 0], ["Ag", "2h", 0.5, 0.5, 0.1548], ["In", "1b", 0, 0, 0.5], ["In", "1d", 0.5, 0.5, 0.5], ["In", "4i", 0, 0.5, 0.296]], "relaxed_in": "r²SCAN", "starting_structure": "a calculated one from the Alexandria database"}, "ground_state": {"method": "r²SCAN", "program": "dft", "energy_above_hull_meV_per_atom": 116, "magnetic_order": "none"}, "notes_on_the_results": {"notes": ["The plasma frequency is 6.00 eV in the ab plane and 3.51 along c, with a root mean square of 5.30. On their own k-mesh, these sums have 0.32 states per eV and atom at the Fermi level.", "The resistivity times λ is 14.4 × 10⁻¹⁶ Ω m² in the ab plane and 33.1 along c, with a harmonic mean of 17.7."]}, "run_times": {"this_property": ["r²SCAN single point with band energies (9 atoms, 192 k-points, bands at 40 k-points): 20 s on 4 vCPUs (AMD EPYC).", "r²SCAN single point with band energies, 12 runs (9 atoms, 192 k-points): from 9 s (bands at 220 k-points) to 35 s (bands at 1,254 k-points) on 16 vCPUs (AMD EPYC), summing to 4.3 min.", "BoltzTraP2, band interpolation and Boltzmann transport, 5 runs (9 atoms): from 7 s (5 bands, 40 irreducible k-points) to 29 s (6 bands, 1,430 irreducible k-points) on 4 vCPUs (AMD EPYC), summing to 70 s.", "BoltzTraP2, band interpolation and Boltzmann transport (9 atoms, 6 bands, 3,762 irreducible k-points): 1.8 min on 32 vCPUs (AMD EPYC).", "Together these used 2.2 vCPU-hours."]}}